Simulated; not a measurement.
{"formula": "Ba5PtAg", "space_group": "P2_1/m", "property": "magnetic ground state among collinear orders", "method": {"name": "r²SCAN", "program": "dft", "known_error": "On metals with no moment on V to Ni or in an f shell in our tests, it told rightly whether a magnet has a net moment or is an antiferromagnet in 4 of 7, gave moments to 7 of 18 that have no magnetic order, and made weak magnets' moments several times too large. Its competing phases and elements may have used any of our builds. Put on one zero, their energies agreed within 0.13 meV per atom in nine of ten, but about one magnetic run in fifty ended in another state."}, "notes": ["The moments are spins alone, and a site's is that within a sphere whose radius is about 0.4 of its atom's shortest bond.", "A label such as Ba5 counts that element's sites, in the structure's order.", "The values with spin–orbit coupling rest on a further run, with no atom moved and the spins started along c. All the others leave it out.", "The polarisation is averaged over about 0.1 eV.", "r²SCAN can give a metal moments that are too large, or that the real one lacks, and can choose the wrong order."], "caution": "Some of these results are doubtful; see the notes after them.", "values": {"magnetic_order": "ferromagnetic", "kind_of_order_is_decided_in_this_method": false, "net_moment_μB_per_formula_unit": 0.44, "magnetisation_T": 0.015, "site_moments_μB": {"Ba5": 0.04}, "spin_polarisation_at_fermi_level_percent": 0, "with_spin_orbit": {"net_spin_moment_μB_per_formula_unit": 0.53}, "without_it_on_the_same_k_points": {"net_spin_moment_μB_per_formula_unit": 0.54}, "list_of_orders": [{"order": "parallel spins", "energy_meV_per_magnetic_atom": 0}, {"order": "no moments", "energy_meV_per_magnetic_atom": 45}]}, "structure": {"cell": {"a": 10.874, "b": 4.695, "c": 13.348, "beta": 87.9}, "sites": [["Ba", "2e", 0.019, 0.25, 0.143], ["Ba", "2e", 0.3334, 0.25, 0.777], ["Ba", "2e", 0.3459, 0.25, 0.351], ["Ba", "2e", 0.6482, 0.25, 0.9409], ["Ba", "2e", 0.8826, 0.25, 0.4295], ["Pt", "2e", 0.5025, 0.25, 0.1533], ["Ag", "2e", 0.9066, 0.25, 0.6824]], "relaxed_in": "r²SCAN", "starting_structure": "a calculated one from the Alexandria database"}, "ground_state": {"method": "r²SCAN", "program": "dft", "energy_above_hull_meV_per_atom": 47}, "notes_on_the_results": {"notes": ["By their coarse meshes of k-points, the list's energies can be several meV off.", "The crystal's relaxation moved far from the starting structure.", "The magnetic order is undecided, since no order with opposed spins was tried. The values are for parallel spins.", "This is the lowest state found from two collinear starts. The list's distances and energies, per magnetic atom, are from rougher runs with fewer k-points, on the structure relaxed from parallel spins. With the two compared states relaxed and with the full k-points, the best other state lies 41 meV per magnetic atom higher. Most of the moment lies outside the spheres of the atoms that count as magnetic, so these energies aren't couplings between those atoms' spins. The atoms that count as magnetic here are 1/5 of the Ba."]}}